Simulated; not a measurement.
{"film": "amorphous HfO₂", "gas": "H₂O", "bond": "Hf–O", "reaction": "Hf–O + H₂O → Hf–OH + H–O", "method": "Plane-wave PAW DFT in VASP 6.6.1, at Γ, in fixed periodic cells with one molecule and no spin. The learned potential PET-MAD, with D3(BJ), proposed paths from each bond's roomiest sides, chose the bonds that DFT repeats, and chose the optimiser's steps. r²SCAN+rVV10 converged every minimum and saddle on its own forces at 400 eV, and relaxed down both sides of each saddle. Vibrations, and the energies that an outcome or a doubt quotes, are also at those settings. The other energies are single points at those structures, at 600 eV and with harder PAW datasets for most non-metals, in r²SCAN+rVV10, r²SCAN, rev-vdW-DF2 and PBE0-D3(BJ), of which the last three may prefer other structures. The top and the products were also tried as a triplet and with opposed spins, in r²SCAN+rVV10.", "cells": "The film is modelled by 6 periodic cells, with no surface, which were chosen from 12 for a low energy and a wide gap. First the learned potential PET-MAD-S 1.6 quenched them from the melt at a median of about 70 K/ps, with springs to keep hot anions from pairing. r²SCAN, in an earlier build of our DFT code, then aged each by keeping whichever of over 100 local disturbances lowered it, and r²SCAN+rVV10 relaxed it to zero stress. This record uses 3 of them, with their atoms relaxed again in VASP.", "atoms_in_a_cell": {"Hf": 36, "O": 72}, "check_against_measurements": "These reactions missed our check against the literature, which is thin, and covers only H₂O and H₂ at Si–O, Ge–O, Si–Si and Si–N. With zero-point energies, r²SCAN+rVV10's lowest energies of reaction were 0.5 to 1.6 eV under four measured enthalpies, in silica, a sodium silicate and amorphous silicon, with one sign right. That mean error of 1.1 eV, or 530% of their size, misses both our first mark of 35% and the looser 0.3 eV that replaced it. Looking afterwards, we found each measured value between our lowest and typical ones, so these quickly made cells' most strained bonds are probably weaker than those that such measurements see. Only two of three measured orders were right, as H₂ came out harder to free from silicon than from its nitride. Two barriers met their mark of 25% on average, which says little: H₂'s release from silicon was 36% too high, and SiO₂'s typical barrier for H₂O matched a value that a model only extrapolates from the growth of cracks.", "known_errors": "In 14 such reactions of small molecules, all four functionals put the top too low against CCSD(T), by 0.16 to 0.23 eV on average (12 to 18%). So their agreement doesn't bound the error, and a rate may be 10³ to 10⁴ times too high at 25 °C, though tunnelling would raise the true one. Their energies of reaction were 0.03 to 0.05 eV off (4 to 8%). At 26 bonds in films, none of them a sulphide or selenide, our second DFT code agreed in r²SCAN+rVV10 to about 0.01 eV (1 to 2%). So did a 2×2×2 mesh, but for In₂O₃ and silicon's Si–Si, where it was 0.05 to 0.08 eV higher (3 to 13%). The search can miss the molecule's lowest pose near a bond, which leaves a barrier too low. The rest is by the learned potential. In a cell twice as wide, tops moved by 0.05 eV on average (3%) and products by 0.08 eV (13%), mostly down. The choice of random bonds leaves a typical value unsure by about 0.2 eV (11% of a top, and 27% of an energy of reaction), and a lowest value depends on these cells' few most strained bonds. The search is less sure in a film with a metal. In three of six such cases, twice the effort found a top or products 0.3 to 0.4 eV lower (about half the lowest values' mean size). It moved medians by up to 0.4 eV (45% of their mean size) for H₂O, and by up to 1.9 eV (160%) for HBr in Al₂O₃, so a large molecule's typical values in a dense film mean little.", "definitions": "The molecule H–Y splits across one of the film's bonds M–X, to give M–Y and X–H. Here M is Hf, X is O, and Y is the molecule's O. At a metal, Y usually ends among several cations, of which M is only one and needn't be the nearest, so a film's different bonds can give much the same products. Energies over the free gas include the strain of making room in a cell of fixed volume, which a surface would spare, and which can outweigh the bonds' own energies in a dense film or for a large molecule. The molecule reacts alone, inside the film. A second molecule, a surface, a charge or a radical can lower the barrier greatly. Other reactions, as where H goes to an atom that isn't bonded to M, weren't searched, and may be easier or end lower. These products too may lie lower once they have moved further apart. The top is the path's highest saddle, and the barrier counts from the lowest minimum found before it, which is usually the intact molecule near the bond or bound to M. Its way through the film to that minimum isn't included, and may be the slower step. The potential also proposed other forms of the molecule and of the products near the path's two ends, and the ways between those and the path weren't followed. The energy of reaction is that of the products' lowest form found. Where the film relaxed lower once the gas was taken away, energies count from that. Rates are for one bond, by harmonic transition-state theory, with no tunnelling or back reaction. Only the molecule, M, X and X's own H vibrate, none more softly than 60 cm⁻¹. A prefactor goes with the barrier as given, and so holds the zero-point term. The rate at 1 bar is the rate once there times the chance that a molecule is there, in equilibrium with an ideal gas, and free energies have each gas at 1 bar. The film needn't last at these temperatures.", "search": "The cells have 716 such bonds. The potential searched 24 at random, and 24 more whose tops or products were their cell's lowest in a quicker look at the rest. At the random ones it found a saddle at 8, products that didn't last at 6, the molecule splitting at another bond first at 5, other bonds reacting too or instead at 3 and no path at 2. Those counts aren't DFT's.", "summary_eV": {"the lowest top over the free gas": {"r²SCAN+rVV10": -1.12, "r²SCAN": -0.82, "rev-vdW-DF2": -0.88, "PBE0-D3(BJ)": -0.99, "note": "By the potential, the molecule splits at another bond first at 5 of 24 random bonds, so it may have easier ways to react. M and X stay bonded."}, "the barrier at the bond with the lowest top": {"r²SCAN+rVV10": 0.21, "r²SCAN": 0.21, "rev-vdW-DF2": 0.21, "PBE0-D3(BJ)": 0.2, "note": "By the potential, the molecule splits at another bond first at 5 of 24 random bonds, so it may have easier ways to react. M and X stay bonded."}, "the lowest energy of reaction": {"r²SCAN+rVV10": -1.42, "r²SCAN": -1.12, "rev-vdW-DF2": -1.09, "PBE0-D3(BJ)": -1.35, "note": "M and X stay bonded."}, "a typical top over the free gas": {"r²SCAN+rVV10": 1.91, "r²SCAN": 2.23, "rev-vdW-DF2": 2.06, "PBE0-D3(BJ)": 2.06, "note": "It's over 3 bonds. The potential found a path of this reaction's own at only 8 of 24 random bonds. M and X stay bonded at 1 of them. A doubt at one of them: With the gas taken from the path's start, the film relaxes to a form 1.60 eV over its first, so energies over the bare film may be too high by as much, and the barrier off by as much. A doubt at one of them: The path's stretches weren't all joined by saddles' own descents, so it may have a further hump."}, "a typical barrier": {"note": "None is given at a metal, where it would mostly measure dragging a bound molecule from another cation to a crowded bond."}, "a typical energy of reaction": {"r²SCAN": 0.86, "rev-vdW-DF2": 0.82, "PBE0-D3(BJ)": 0.64, "note": "It's over 3 bonds. The potential found a path of this reaction's own at only 8 of 24 random bonds. M and X stay bonded at 1 of them. A doubt at one of them: With the gas taken from the path's start, the film relaxes to a form 1.60 eV over its first, so energies over the bare film may be too high by as much, and the barrier off by as much. "}}, "methods_agree_on": {"the sign of the lowest energy of reaction": true, "the sign of a typical energy of reaction": true, "the order of the bonds' tops": true, "the order of their energies of reaction": false}, "bonds": [{"cell": 1, "atoms_M_and_X": [24, 86], "chosen_for": "being typical", "no_result": "r²SCAN+rVV10 gave no result here. The products fell back."}, {"cell": 2, "atoms_M_and_X": [16, 76], "chosen_for": "being typical", "outcome": "The path has one saddle. The molecule rests on another atom than M, and the barrier includes its move from there, where it may split more easily. With the final settings and zero-point energies next to no barrier is left, so it has no rate. The products' lowest form is 2.72 eV under the path's own end.", "over_the_free_gas_and_the_bare_film_eV": {"before the top": {"r²SCAN+rVV10": 2.72, "r²SCAN": 3.02, "rev-vdW-DF2": 2.95, "PBE0-D3(BJ)": 2.73}, "top": {"r²SCAN+rVV10": 2.74, "r²SCAN": 3.04, "rev-vdW-DF2": 2.95, "PBE0-D3(BJ)": 2.77}, "products": {"r²SCAN+rVV10": -0.34, "r²SCAN": -0.05, "rev-vdW-DF2": 0.1, "PBE0-D3(BJ)": -0.4}}, "barrier_eV": {"r²SCAN+rVV10": 0.01, "r²SCAN": 0.02, "rev-vdW-DF2": 0.0, "PBE0-D3(BJ)": 0.03}, "r²SCAN+rVV10": {"zero-point_energies_to_add_eV": {"before the top": 0.12, "top": 0.04, "products": 0.13}, "top's_imaginary_wavenumber_with_the_rest_of_the_film_held_per_cm": 115, "bare_film": {"M's_neighbours_Å": "O 2.02, O 2.04, O 2.04, O 2.07, O 2.16, O 2.33, O 2.48", "X's_neighbours_Å": "Hf 2.01, Hf 2.05, Hf 2.48", "angles_at_X_from_M_degrees": [96, 138], "distances_Å": {"M–X": 2.48}, "Bader_charges": {"M": 2.63, "X": -1.32}, "gap_at_Γ_eV": {"r²SCAN+rVV10": 4.24, "PBE0-D3(BJ)": 6.11}}, "before the top": {"distances_Å": {"M–X": 3.1, "M–Y": 2.78, "Y–H": 1.02, "X–H": 1.65}, "Bader_charges": {"M": 2.6, "X": -1.35, "Y": -1.34, "H": 0.65}, "Y's_neighbours_Å": "H 1.00, H 1.02, Hf 2.22, Hf 2.31", "other_bonds_changed": {"made": {"Hf–O(Y)": 2, "Hf–O": 7}, "parted": {"Hf–O": 7}}, "gap_at_Γ_eV": {"r²SCAN+rVV10": 4.35, "PBE0-D3(BJ)": 6.24}}, "top": {"distances_Å": {"M–X": 3.04, "M–Y": 2.71, "Y–H": 1.11, "X–H": 1.41}, "Bader_charges": {"M": 2.6, "X": -1.36, "Y": -1.34, "H": 0.63}, "other_bonds_changed": {"made": {"Hf–O(Y)": 2, "Hf–O": 7}, "parted": {"Hf–O": 6}}, "gap_at_Γ_eV": {"r²SCAN+rVV10": 4.33, "PBE0-D3(BJ)": 6.22}}, "products": {"distances_Å": {"M–X": 3.12, "M–Y": 2.25, "Y–H": 3.07, "X–H": 0.99}, "Bader_charges": {"M": 2.62, "X": -1.35, "Y": -1.31, "H": 0.63}, "Y's_neighbours_Å": "H 0.97, Hf 2.25, Hf 2.37, Hf 2.37", "other_bonds_changed": {"made": {"Hf–O": 15, "Hf–O(Y)": 2}, "parted": {"Hf–O": 18}}, "gap_at_Γ_eV": {"r²SCAN+rVV10": 4.38, "PBE0-D3(BJ)": 6.27}}, "atoms_about_M_at_the_top_Å": "Hf(M) 0.00 0.00 0.00; O -0.97 1.47 -0.84; O 0.51 -1.17 -1.53; O 1.65 -0.76 1.00; O -0.81 -0.98 1.71; O -1.83 -1.00 -0.65; O 1.46 1.76 -0.35; H -2.18 -0.05 1.21; H(H) -1.48 1.45 1.60; O(Y) -2.31 0.92 1.08; O(X) -0.37 1.94 2.30; Hf -2.82 0.76 -1.19; O 0.38 -0.41 3.75; O -0.38 3.86 0.05; Hf -1.71 -0.21 3.58; O -3.05 -1.57 2.52; O -4.32 -0.26 0.10; Hf 0.87 1.59 4.04; Hf -0.86 3.97 2.01; O -3.96 2.32 -0.21; O -3.17 1.16 3.30; Hf -4.44 1.38 1.60; O -0.97 1.40 4.89; O -2.94 3.75 2.37", "rates": {"25 °C": {"free_energy_of_reaction_eV": 0.25}, "400 °C": {"free_energy_of_reaction_eV": 0.9}, "900 °C": {"free_energy_of_reaction_eV": 1.72}}}, "doubts": ["Some of these results are doubtful; see the notes after them."], "notes_on_the_results": {"doubts": ["With the gas taken from the path's start, the film relaxes to a form 1.60 eV over its first, so energies over the bare film may be too high by as much, and the barrier off by as much."]}}, {"cell": 2, "atoms_M_and_X": [30, 50], "chosen_for": "being typical", "outcome": "The path has one saddle. With the rest of the film held, the reacting atoms have no unstable vibration at the top, so their softest stands in for it, and any rate is rougher.", "over_the_free_gas_and_the_bare_film_eV": {"before the top": {"r²SCAN+rVV10": 0.85, "r²SCAN": 1.18, "rev-vdW-DF2": 0.99, "PBE0-D3(BJ)": 1.05}, "top": {"r²SCAN+rVV10": 1.32, "r²SCAN": 1.65, "rev-vdW-DF2": 1.47, "PBE0-D3(BJ)": 1.5}, "products": {"r²SCAN+rVV10": 1.01, "r²SCAN": 1.33, "rev-vdW-DF2": 1.22, "PBE0-D3(BJ)": 1.13}}, "barrier_eV": {"r²SCAN+rVV10": 0.47, "r²SCAN": 0.46, "rev-vdW-DF2": 0.49, "PBE0-D3(BJ)": 0.45}, "r²SCAN+rVV10": {"zero-point_energies_to_add_eV": {"before the top": 0.13, "top": 0.06, "products": 0.13}, "bare_film": {"M's_neighbours_Å": "O 1.97, O 2.01, O 2.03, O 2.11, O 2.21, O 2.27", "X's_neighbours_Å": "Hf 2.06, Hf 2.21, Hf 2.28, Hf 2.38", "angles_at_X_from_M_degrees": [92, 97, 121], "distances_Å": {"M–X": 2.21}, "Bader_charges": {"M": 2.61, "X": -1.35}, "gap_at_Γ_eV": {"r²SCAN+rVV10": 4.24, "PBE0-D3(BJ)": 6.11}}, "before the top": {"distances_Å": {"M–X": 2.27, "M–Y": 2.37, "Y–H": 1.02, "X–H": 2.39}, "Bader_charges": {"M": 2.63, "X": -1.34, "Y": -1.31, "H": 0.63}, "Y's_neighbours_Å": "H 1.02, H 1.04, Hf 2.18, Hf 2.37", "other_bonds_changed": {"made": {"Hf–O": 1, "Hf–O(Y)": 1}}, "gap_at_Γ_eV": {"r²SCAN+rVV10": 4.24, "PBE0-D3(BJ)": 6.15}}, "top": {"distances_Å": {"M–X": 2.49, "M–Y": 2.41, "Y–H": 1.12, "X–H": 1.24}, "Bader_charges": {"M": 2.61, "X": -1.36, "Y": -1.3, "H": 0.62}, "other_bonds_changed": {"made": {"Hf–O": 1, "Hf–O(Y)": 1}}, "gap_at_Γ_eV": {"r²SCAN+rVV10": 4.27, "PBE0-D3(BJ)": 6.17}}, "products": {"distances_Å": {"M–X": 3.16, "M–Y": 2.25, "Y–H": 1.37, "X–H": 1.04}, "Bader_charges": {"M": 2.6, "X": -1.35, "Y": -1.33, "H": 0.61}, "Y's_neighbours_Å": "H 0.99, Hf 2.20, Hf 2.25", "other_bonds_changed": {"made": {"Hf–O": 2, "Hf–O(Y)": 1}}, "gap_at_Γ_eV": {"r²SCAN+rVV10": 4.3, "PBE0-D3(BJ)": 6.2}}, "atoms_about_M_at_the_top_Å": "Hf(M) 0.00 0.00 0.00; O 1.20 0.95 -1.22; O 1.39 -1.29 0.59; O -0.19 1.00 1.76; O -0.11 -1.28 -1.71; H(H) -1.74 1.21 -0.78; O -1.49 -1.46 0.96; O(Y) -1.21 1.09 -1.77; O(X) -2.27 0.97 0.31; H -0.71 1.84 -2.13; O -0.33 3.29 -0.27; Hf -2.17 0.34 2.50; Hf 1.19 0.13 -3.20; Hf -3.35 -1.25 -0.07; O -2.93 -0.62 -1.98; O -0.96 -0.34 -3.88; O 0.66 2.14 -3.35; Hf -2.84 3.07 0.24; O -1.68 3.39 1.91; O -3.98 -0.39 1.60; Hf -3.03 1.15 -2.94; O -3.04 2.81 -1.79; O -1.82 2.53 -4.09; O -4.58 2.36 0.58", "rates": {"25 °C": {"log10_prefactor_per_s": 13.9, "log10_rate_once_there_per_s": 6.0, "log10_rate_at_1_bar_per_s": -18.3, "its_range_over_the_methods": [-23.9, -18.3], "free_energy_of_reaction_eV": 1.6}, "400 °C": {"log10_prefactor_per_s": 13.5, "log10_rate_once_there_per_s": 10.0, "log10_rate_at_1_bar_per_s": -5.9, "its_range_over_the_methods": [-8.4, -5.9], "free_energy_of_reaction_eV": 2.29}, "900 °C": {"log10_prefactor_per_s": 13.4, "log10_rate_once_there_per_s": 11.4, "log10_rate_at_1_bar_per_s": -1.6, "its_range_over_the_methods": [-3.0, -1.6], "free_energy_of_reaction_eV": 3.18}}}}, {"cell": 3, "atoms_M_and_X": [3, 55], "chosen_for": "a low top", "outcome": "The path has one saddle. M and X stay bonded in the products.", "over_the_free_gas_and_the_bare_film_eV": {"before the top": {"r²SCAN+rVV10": -1.34, "r²SCAN": -1.03, "rev-vdW-DF2": -1.09, "PBE0-D3(BJ)": -1.2}, "top": {"r²SCAN+rVV10": -0.77, "r²SCAN": -0.48, "rev-vdW-DF2": -0.5, "PBE0-D3(BJ)": -0.7}, "products": {"r²SCAN+rVV10": -0.86, "r²SCAN": -0.57, "rev-vdW-DF2": -0.56, "PBE0-D3(BJ)": -0.8}}, "barrier_eV": {"r²SCAN+rVV10": 0.56, "r²SCAN": 0.55, "rev-vdW-DF2": 0.59, "PBE0-D3(BJ)": 0.5}, "r²SCAN+rVV10": {"zero-point_energies_to_add_eV": {"before the top": 0.12, "top": 0.03, "products": 0.13}, "top's_imaginary_wavenumber_with_the_rest_of_the_film_held_per_cm": 103, "bare_film": {"M's_neighbours_Å": "O 2.04, O 2.06, O 2.06, O 2.07, O 2.08, O 2.40", "X's_neighbours_Å": "Hf 2.04, Hf 2.08, Hf 2.16", "angles_at_X_from_M_degrees": [106, 147], "distances_Å": {"M–X": 2.08}, "Bader_charges": {"M": 2.65, "X": -1.31}, "gap_at_Γ_eV": {"r²SCAN+rVV10": 4.54, "PBE0-D3(BJ)": 6.44}}, "before the top": {"distances_Å": {"M–X": 2.08, "M–Y": 2.33, "Y–H": 0.97, "X–H": 2.39}, "Bader_charges": {"M": 2.68, "X": -1.31, "Y": -1.33, "H": 0.67}, "Y's_neighbours_Å": "H 0.97, H 1.02, Hf 2.33, Hf 2.54", "other_bonds_changed": {"made": {"Hf–O(Y)": 1}}, "gap_at_Γ_eV": {"r²SCAN+rVV10": 4.58, "PBE0-D3(BJ)": 6.5}}, "top": {"distances_Å": {"M–X": 2.22, "M–Y": 2.26, "Y–H": 1.34, "X–H": 1.12}, "Bader_charges": {"M": 2.66, "X": -1.34, "Y": -1.32, "H": 0.64}, "other_bonds_changed": {"made": {"Hf–O(Y)": 1}}, "gap_at_Γ_eV": {"r²SCAN+rVV10": 4.59, "PBE0-D3(BJ)": 6.52}}, "products": {"distances_Å": {"M–X": 2.24, "M–Y": 2.1, "Y–H": 3.81, "X–H": 0.99}, "Bader_charges": {"M": 2.67, "X": -1.33, "Y": -1.31, "H": 0.63}, "Y's_neighbours_Å": "H 0.98, Hf 2.10, Hf 2.23", "other_bonds_changed": {"made": {"Hf–O(Y)": 1}}, "gap_at_Γ_eV": {"r²SCAN+rVV10": 4.58, "PBE0-D3(BJ)": 6.5}}, "atoms_about_M_at_the_top_Å": "Hf(M) 0.00 0.00 0.00; O -1.10 -1.15 1.26; O 1.41 1.44 -0.49; O -1.11 1.67 -0.56; O 0.13 -0.19 -2.07; O(X) 0.79 -2.08 -0.12; O(Y) 1.88 -0.45 1.17; H(H) 1.56 -1.57 0.52; O 0.05 1.54 1.75; H 1.75 -0.53 2.15; O 3.17 -0.64 -0.93; Hf 3.32 0.94 0.15; Hf -0.43 -3.13 1.52; O 0.86 -2.55 2.92; O 1.25 -0.03 3.79; Hf 1.48 -3.60 -1.36; O 3.18 1.64 2.16; O 0.11 -3.11 -2.82; O 0.79 -4.47 0.54", "rates": {"25 °C": {"log10_prefactor_per_s": 14.1, "log10_rate_once_there_per_s": 4.5, "log10_rate_at_1_bar_per_s": 4.5, "its_range_over_the_methods": [4.1, 5.6], "free_energy_of_reaction_eV": -0.26}, "400 °C": {"log10_prefactor_per_s": 13.3, "log10_rate_once_there_per_s": 9.0, "log10_rate_at_1_bar_per_s": 9.0, "its_range_over_the_methods": [7.6, 9.1], "free_energy_of_reaction_eV": 0.41}, "900 °C": {"log10_prefactor_per_s": 13.0, "log10_rate_once_there_per_s": 10.6, "log10_rate_at_1_bar_per_s": 7.5, "its_range_over_the_methods": [6.2, 7.5], "free_energy_of_reaction_eV": 1.26}}}}, {"cell": 3, "atoms_M_and_X": [15, 90], "chosen_for": "being typical", "outcome": "The path has one saddle. The barrier counts from another minimum of the molecule's, which lies 0.79 eV under the path's start. The molecule rests on another atom than M, and the barrier includes its move from there, where it may split more easily. With the rest of the film held, the reacting atoms have no unstable vibration at the top, so their softest stands in for it, and any rate is rougher. M and X stay bonded in the products.", "over_the_free_gas_and_the_bare_film_eV": {"before the top": {"r²SCAN+rVV10": -1.33, "r²SCAN": -1.03, "rev-vdW-DF2": -1.09, "PBE0-D3(BJ)": -1.2}, "top": {"r²SCAN+rVV10": 1.68, "r²SCAN": 1.99, "rev-vdW-DF2": 1.76, "PBE0-D3(BJ)": 1.92}, "products": {"r²SCAN+rVV10": 1.01, "r²SCAN": 1.3, "rev-vdW-DF2": 1.14, "PBE0-D3(BJ)": 1.18}}, "barrier_eV": {"r²SCAN+rVV10": 3.01, "r²SCAN": 3.02, "rev-vdW-DF2": 2.85, "PBE0-D3(BJ)": 3.12}, "r²SCAN+rVV10": {"zero-point_energies_to_add_eV": {"before the top": 0.12, "top": 0.06, "products": 0.09}, "bare_film": {"M's_neighbours_Å": "O 2.04, O 2.06, O 2.07, O 2.08, O 2.17, O 2.20", "X's_neighbours_Å": "Hf 2.12, Hf 2.14, Hf 2.18, Hf 2.20", "angles_at_X_from_M_degrees": [99, 102, 105], "distances_Å": {"M–X": 2.2}, "Bader_charges": {"M": 2.64, "X": -1.34}, "gap_at_Γ_eV": {"r²SCAN+rVV10": 4.54, "PBE0-D3(BJ)": 6.44}}, "before the top": {"distances_Å": {"M–X": 2.2, "M–Y": 4.05, "Y–H": 1.02, "X–H": 5.41}, "Bader_charges": {"M": 2.63, "X": -1.35, "Y": -1.33, "H": 0.67}, "Y's_neighbours_Å": "H 0.97, H 1.02, Hf 2.33, Hf 2.55", "other_bonds_changed": {"made": {"Hf–O(Y)": 2}}, "gap_at_Γ_eV": {"r²SCAN+rVV10": 4.58, "PBE0-D3(BJ)": 6.5}}, "top": {"distances_Å": {"M–X": 2.35, "M–Y": 2.06, "Y–H": 1.83, "X–H": 1.01}, "Bader_charges": {"M": 2.64, "X": -1.38, "Y": -1.32, "H": 0.66}, "other_bonds_changed": {"made": {"Hf–O": 1}}, "gap_at_Γ_eV": {"r²SCAN+rVV10": 3.93, "PBE0-D3(BJ)": 5.81}}, "products": {"distances_Å": {"M–X": 2.28, "M–Y": 2.19, "Y–H": 2.86, "X–H": 1.0}, "Bader_charges": {"M": 2.66, "X": -1.37, "Y": -1.33, "H": 0.65}, "Y's_neighbours_Å": "H 1.02, Hf 2.10, Hf 2.19", "other_bonds_changed": {"made": {"Hf–O(Y)": 1, "Hf–O": 2}, "parted": {"Hf–O": 1}}, "gap_at_Γ_eV": {"r²SCAN+rVV10": 4.18, "PBE0-D3(BJ)": 6.09}}, "atoms_about_M_at_the_top_Å": "Hf(M) 0.00 0.00 0.00; O -1.51 1.14 0.78; O(Y) 0.86 1.07 1.53; O -1.10 0.34 -1.79; O -0.15 -1.84 -1.05; O 1.87 0.54 -0.98; H(H) 1.72 -0.55 1.46; O -0.56 -1.18 1.93; O(X) 1.71 -1.36 0.85; H 1.54 1.72 1.25; Hf -1.72 0.29 2.70; Hf 1.04 -3.28 -0.34; Hf 3.38 -0.72 -0.43; O 1.99 2.92 0.34; Hf 1.04 -2.24 3.09; O 2.02 -0.47 3.47; O 0.69 -3.74 1.76; O 3.96 -0.36 1.48; O 3.14 -2.81 -0.69; O -0.44 0.82 4.17", "rates": {"25 °C": {"log10_prefactor_per_s": 13.8, "log10_rate_once_there_per_s": -37.1, "log10_rate_at_1_bar_per_s": -37.1, "its_range_over_the_methods": [-38.9, -34.4], "free_energy_of_reaction_eV": 1.56}, "400 °C": {"log10_prefactor_per_s": 13.4, "log10_rate_once_there_per_s": -9.1, "log10_rate_at_1_bar_per_s": -9.2, "its_range_over_the_methods": [-10.7, -9.0], "free_energy_of_reaction_eV": 2.21}, "900 °C": {"log10_prefactor_per_s": 13.3, "log10_rate_once_there_per_s": 0.4, "log10_rate_at_1_bar_per_s": -2.7, "its_range_over_the_methods": [-4.1, -2.7], "free_energy_of_reaction_eV": 3.05}}}, "doubts": ["Some of these results are doubtful; see the notes after them."], "notes_on_the_results": {"doubts": ["The path's stretches weren't all joined by saddles' own descents, so it may have a further hump."]}}, {"cell": 3, "atoms_M_and_X": [31, 42], "chosen_for": "a low top and low products", "outcome": "The path has one saddle. The barrier counts from another minimum of the molecule's, which lies 0.09 eV under the path's start. M and X stay bonded in the products.", "over_the_free_gas_and_the_bare_film_eV": {"before the top": {"r²SCAN+rVV10": -1.33, "r²SCAN": -1.03, "rev-vdW-DF2": -1.09, "PBE0-D3(BJ)": -1.2}, "top": {"r²SCAN+rVV10": -1.12, "r²SCAN": -0.82, "rev-vdW-DF2": -0.88, "PBE0-D3(BJ)": -0.99}, "products": {"r²SCAN+rVV10": -1.42, "r²SCAN": -1.12, "rev-vdW-DF2": -1.09, "PBE0-D3(BJ)": -1.35}}, "barrier_eV": {"r²SCAN+rVV10": 0.21, "r²SCAN": 0.21, "rev-vdW-DF2": 0.21, "PBE0-D3(BJ)": 0.2}, "r²SCAN+rVV10": {"zero-point_energies_to_add_eV": {"before the top": 0.12, "top": 0.0, "products": 0.11}, "top's_imaginary_wavenumber_with_the_rest_of_the_film_held_per_cm": 497, "bare_film": {"M's_neighbours_Å": "O 1.92, O 2.05, O 2.10, O 2.12, O 2.12, O 2.39, O 2.75", "X's_neighbours_Å": "Hf 1.92, Hf 2.01", "angles_at_X_from_M_degrees": [113], "distances_Å": {"M–X": 1.92}, "Bader_charges": {"M": 2.59, "X": -1.23}, "gap_at_Γ_eV": {"r²SCAN+rVV10": 4.54, "PBE0-D3(BJ)": 6.44}}, "before the top": {"distances_Å": {"M–X": 1.94, "M–Y": 2.55, "Y–H": 0.97, "X–H": 2.34}, "Bader_charges": {"M": 2.62, "X": -1.24, "Y": -1.33, "H": 0.66}, "Y's_neighbours_Å": "H 0.97, H 1.02, Hf 2.33, Hf 2.55", "other_bonds_changed": {"made": {"Hf–O(Y)": 1}}, "gap_at_Γ_eV": {"r²SCAN+rVV10": 4.59, "PBE0-D3(BJ)": 6.5}}, "top": {"distances_Å": {"M–X": 2.02, "M–Y": 2.58, "Y–H": 1.2, "X–H": 1.2}, "Bader_charges": {"M": 2.63, "X": -1.29, "Y": -1.32, "H": 0.64}, "other_bonds_changed": {"made": {"Hf–O(Y)": 1}}, "gap_at_Γ_eV": {"r²SCAN+rVV10": 4.59, "PBE0-D3(BJ)": 6.5}}, "products": {"distances_Å": {"M–X": 2.07, "M–Y": 2.19, "Y–H": 1.96, "X–H": 0.97}, "Bader_charges": {"M": 2.66, "X": -1.31, "Y": -1.33, "H": 0.66}, "Y's_neighbours_Å": "H 0.98, Hf 2.15, Hf 2.19", "other_bonds_changed": {"made": {"Hf–O(Y)": 1}, "parted": {"Hf(M)–O": 1}}, "gap_at_Γ_eV": {"r²SCAN+rVV10": 4.57, "PBE0-D3(BJ)": 6.49}}, "atoms_about_M_at_the_top_Å": "Hf(M) 0.00 0.00 0.00; O(X) -0.28 -1.82 -0.84; O -0.05 1.52 -1.34; O -0.29 0.53 1.99; O -2.01 0.22 -0.54; O 1.63 -0.87 1.02; H(H) -0.94 -2.11 0.12; O 1.77 -0.46 -1.76; O(Y) -1.61 -1.73 1.04; O 2.20 1.56 0.13; H -1.71 -2.35 1.80; Hf 0.62 -2.17 -2.63; O -0.81 -0.72 -3.41; Hf -3.43 -1.27 -0.09; O -3.44 0.36 1.67; O -2.27 -1.18 3.75; O -3.14 -3.32 -0.39; O -0.36 -4.03 -2.27; O -2.63 -3.67 2.78", "rates": {"25 °C": {"log10_prefactor_per_s": 14.6, "log10_rate_once_there_per_s": 11.0, "log10_rate_at_1_bar_per_s": 11.0, "its_range_over_the_methods": [11.0, 11.2], "free_energy_of_reaction_eV": -0.85}, "400 °C": {"log10_prefactor_per_s": 13.7, "log10_rate_once_there_per_s": 12.1, "log10_rate_at_1_bar_per_s": 12.0, "its_range_over_the_methods": [10.7, 12.0], "free_energy_of_reaction_eV": -0.22}, "900 °C": {"log10_prefactor_per_s": 13.4, "log10_rate_once_there_per_s": 12.5, "log10_rate_at_1_bar_per_s": 9.4, "its_range_over_the_methods": [8.2, 9.4], "free_energy_of_reaction_eV": 0.57}}}}], "run_times": ["r²SCAN+rVV10 relaxation of the film alone, in VASP, 3 runs (108 atoms): 237 to 592 s each on 16 vCPUs (AMD EPYC, Intel Xeon).", "a search for the reaction's paths with the learned potential PET-MAD and D3(BJ), 3 runs (111 atoms): 8,361 to 8,914 s each on 8 vCPUs (Intel Xeon).", "r²SCAN+rVV10 search for the saddle and its two sides, in VASP, with the learned potential PET-MAD choosing the steps, 6 runs (111 atoms): 1,335 to 17,253 s each on 16 vCPUs (AMD EPYC, Intel Xeon).", "r²SCAN+rVV10 relaxation of the products, in VASP, with the learned potential PET-MAD choosing the steps, 6 runs (111 atoms): 262 to 2,551 s each on 16 vCPUs (AMD EPYC).", "single points in r²SCAN+rVV10, then rev-vdW-DF2, then r²SCAN, then PBE0-D3(BJ), in VASP, 18 runs (3 to 111 atoms): 158 to 4,948 s each on 16 vCPUs (AMD EPYC, Intel Xeon).", "r²SCAN+rVV10 vibrations of the reacting atoms, by finite differences, in VASP, 20 runs (108 to 111 atoms): 761 to 3,704 s each on 16 vCPUs (AMD EPYC, Intel Xeon).", "r²SCAN+rVV10 single points with no spin, opposed spins and as a triplet, in VASP, 10 runs (111 atoms): 1,029 to 2,612 s each on 16 vCPUs (AMD EPYC, Intel Xeon).", "r²SCAN+rVV10 relaxation of the film once the gas is taken out, in VASP, with the learned potential PET-MAD choosing the steps, 5 runs (108 atoms): 358 to 777 s each on 16 vCPUs (AMD EPYC, Intel Xeon).", "r²SCAN+rVV10 relaxation and vibrations of the free gas, in VASP (3 atoms): 507 s on 16 vCPUs (Intel Xeon)."]}